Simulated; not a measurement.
{"material": "amorphous Ge₂₃In₆Se₇₁", "nominal_atomic_percent": {"Ge": 23.0, "In": 6.0, "Se": 71.0}, "how_its_cells_were_made": "A learned potential (a NEP) cooled 6 melts of about 100 atoms (starting temperature 1200 K) at 0.7 K/ps, under 0.3 GPa, and another, PET-MAD, annealed them. VASP, in r²SCAN+rVV10 without spin, then relaxed each glass's atoms and volume at 0 K. The melts were cooled under a load, which was chosen to bring six trial glasses near their measured densities. So fast a quench leaves more disorder than a real glass has, and the composition may really crystallise or unmix.", "cell": "Number 3 of 6. One cell's values scatter about the glass's.", "atoms_in_the_cell": {"Ge": 23, "In": 6, "Se": 71}, "structure": {"method": "A learned potential's quench, last relaxed in r²SCAN+rVV10 by our DFT code.", "cubic_cell_side_angstrom": 14.434, "positions_angstrom": {"Ge": [[0.45, 0.94, 2.56], [4.12, 11.89, 10.28], [8.33, 1.14, 7.21], [12.14, 5.65, 12.11], [14.4, 9.37, 5.85], [7.37, 9.82, 9.78], [5.44, 11.01, 6.98], [11.27, 14.15, 8.05], [6.94, 7.82, 6.7], [6.35, 1.95, 13.81], [12.17, 11.15, 6.69], [7.94, 7.89, 1.08], [14.23, 7.45, 14.13], [5.82, 5.37, 0.56], [13.98, 4.38, 3.38], [8.76, 4.66, 6.61], [5.38, 14.03, 4.86], [7.22, 13.4, 1.46], [4.36, 3.99, 11.71], [2.1, 2.62, 9.14], [1.33, 6.6, 4.46], [13.75, 0.73, 9.49], [11.21, 6.05, 1.32]], "In": [[3.34, 2.56, 1.31], [3.01, 2.74, 5.34], [2.67, 5.68, 8.43], [1.55, 9.25, 11.17], [10.21, 8.35, 7.1], [6.6, 12.35, 12.66]], "Se": [[11.19, 10.23, 8.6], [2.03, 11.77, 11.38], [4.51, 5.92, 10.35], [2.92, 7.58, 12.56], [13.49, 9.06, 12.31], [6.31, 0.62, 2.93], [8.46, 3.18, 8.41], [11.46, 2.22, 11.67], [12.14, 9.42, 5.01], [7.16, 3.47, 1.02], [4.79, 8.73, 6.78], [9.73, 1.38, 5.29], [0.1, 11.53, 6.76], [5.3, 13.78, 10.93], [8.74, 3.38, 4.6], [9.23, 6.47, 2.56], [5.38, 9.97, 11.13], [3.74, 4.74, 13.98], [3.06, 5.71, 5.78], [9.35, 10.52, 2.51], [9.13, 9.81, 11.35], [5.86, 11.69, 0.64], [12.62, 0.16, 2.51], [3.99, 3.14, 7.83], [6.04, 8.58, 2.31], [11.15, 13.11, 5.89], [14.23, 7.83, 7.67], [9.45, 12.79, 2.11], [1.33, 12.86, 0.37], [1.99, 13.56, 2.6], [9.09, 12.06, 11.99], [0.82, 2.35, 0.75], [7.45, 11.5, 8.15], [1.57, 8.95, 4.21], [13.6, 5.89, 5.15], [5.31, 6.33, 2.69], [2.76, 2.3, 11.4], [6.55, 3.07, 11.71], [0.32, 2.36, 4.59], [10.74, 5.83, 7.24], [12.36, 1.81, 7.89], [1.88, 8.35, 8.64], [11.94, 0.98, 0.48], [6.66, 5.61, 6.02], [8.04, 0.27, 13.96], [0.51, 4.33, 8.87], [12.42, 13.62, 13.34], [3.55, 11.98, 7.97], [7.83, 7.63, 8.94], [1.46, 0.42, 8.6], [8.43, 9.0, 5.37], [12.68, 13.05, 9.62], [3.08, 0.03, 5.27], [9.31, 9.62, 0.28], [12.39, 7.61, 10.77], [5.73, 11.69, 4.71], [11.39, 4.2, 10.4], [4.58, 3.35, 3.4], [12.75, 7.87, 1.5], [11.99, 3.94, 2.18], [4.34, 0.84, 14.13], [1.4, 5.44, 2.37], [13.76, 1.78, 11.65], [14.22, 5.29, 13.18], [9.13, 14.2, 8.98], [6.04, 0.62, 6.9], [1.96, 8.26, 0.19], [10.33, 5.64, 13.61], [14.38, 11.02, 0.52], [6.94, 6.88, 13.59], [12.06, 11.77, 0.19]]}}, "density": {"method": "The volume that VASP's r²SCAN+rVV10 gave after the learned potential's quench.", "known_error": "It was about 4% under the measured density in 32 chalcogenide glasses and films.", "g_per_cm3": 4.4}, "thermal_conductivity": {"method": "Calculated by the harmonic theory of Allen and Feldman, in r²SCAN+rVV10 without spin, by our plane-wave PAW DFT code. That relaxed the cell's atoms again at its volume, to 0.003 eV/Å, and found its force constants by perturbation theory, at 300 eV and Γ. They were interpolated to 4×4×4 wavevectors, with the long-ranged forces of the Born charges. A mode's diffusivity sums its couplings to the others by the heat flux, and we gave that sum's delta function a Gaussian's standard deviation of 0.4 meV, which is four spacings of the lower half of the modes. The modes have Bose–Einstein statistics, and the structure is frozen at every temperature. Anharmonicity, the long free paths of sound waves, any electrons' heat and a film's interfaces are left out.", "known_error": "It usually reads low, and it failed its check on changes. For about 35 chalcogenide glasses and films at room temperature, it gave a median of about 0.75 of the measured value, and 0.6 to 1.15 for eight in ten. Most bulk selenides read about 0.7, as did Ge₂Sb₂Te₅, the best-measured film, while one laboratory's films and two Te-rich glasses mostly read high. It followed the changes among bulk Ge–Ga–Se glasses, but among like tellurides it did worse than assuming none. Other temperatures are unchecked, and many such glasses soften or crystallise below 600 K.", "at_300_k_w_per_m_k": 0.141, "along_x_y_and_z_at_300_k_w_per_m_k": [0.124, 0.169, 0.128], "by_temperature_w_per_m_k": {"100 K": 0.125, "150 K": 0.133, "200 K": 0.137, "250 K": 0.139, "300 K": 0.141, "400 K": 0.142, "500 K": 0.142, "600 K": 0.143}}, "dielectric_response": {"method": "Perturbation theory in r²SCAN+rVV10 by our DFT code, on one shifted k-point, with the ions' part from the harmonic modes at Γ. One soft mode can dominate that part in a cell.", "known_error": "These weren't checked against measurements, and defect levels in a quenched cell's gap can inflate them. In 99 chalcogenide cells the electronic constant was a median 6% above that of a method in VASP, and the static one 9%.", "electronic_dielectric_constant": 6.45, "static_dielectric_constant": 10.8, "mean_born_charges_e": {"Ge": 2.4, "In": 2.81, "Se": -1.02}}, "run_times": ["r²SCAN+rVV10 relaxation, perturbation theory with a field and Allen–Feldman sums in our DFT code (100 atoms): 1,017 s on 16 vCPUs (AMD EPYC)."]}